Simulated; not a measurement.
{"formula": "BaNb3O7N", "space_group": "Cm", "property": "relaxed structure and formation energy", "method": {"name": "r²SCAN", "program": "dft", "known_error": "On oxides and halides in our tests, it missed measured formation enthalpies by 0.07 eV per atom and volumes by 1% on average. Its competing phases and elements may have used any of our builds. Put on one zero, their energies agreed within 0.13 meV per atom in nine of ten, but about one magnetic run in fifty ended in another state."}, "notes": ["The hull is built from a list of measured and predicted phases of these elements, in the same method. Most of those were relaxed by a learned potential and then loosely by DFT, which in a few left the potential's cell as it was.", "In our tests the cohesive energies of 22 transition metals missed by 0.4 eV per atom on average, and a compound carries its elements' errors in proportion.", "A label such as Ba1 counts that element's sites, in the structure's order.", "The formation energy is relative to bcc Ba, bcc Nb, O₂ molecules and N₂ molecules.", "The gap in r²SCAN is typically 20 to 30% too narrow, by our tests."], "caution": "Some of these results are doubtful; see the notes after them.", "values": {"formation_energy_eV_per_atom": -2.736, "energy_above_hull_meV_per_atom": 102, "cohesive_energy_eV_per_atom": 6.57, "band_gap_eV": 1.37, "gap_is_direct": true, "least_direct_gap_eV": 1.37, "density_g_per_cm3": 5.0, "volume_Å3_per_atom": 14.99, "magnetic_order": "none", "dimensions_of_bonding": 3, "is_polar": true, "nearest_neighbours_Å": {"Nb–N": 1.77, "Nb–O": 1.78, "Ba–O": 2.69}, "neighbours": {"Ba1": "6 O (2 at 2.72, 2 at 2.79 and 2 at 2.84 Å) and 2 N at 3.30 Å [distorted BaO₆N₂ cube; 1 more O at 3.48 Å]", "Ba2": "4 O (2 at 2.69 and 2 at 2.86 Å) and 2 N at 2.73 Å [BaO₄N₂ trigonal prism]", "Nb1": "6 O at 1.81 to 2.28 Å [NbO₆ octahedron, uneven bonds, angles 75 to 100°]", "Nb2, Nb3 and Nb5": "6 O (5 at 1.78 to 2.07 and 1 at 2.31 to 2.42 Å) [NbO₆ octahedron, uneven bonds, angles 73 to 106°]", "Nb4": "2 N at 1.78 and 2.00 Å and 4 O (2 at 2.03, 1 at 2.19 and 1 at 2.57 Å) [NbN₂O₄ octahedron, uneven bonds, angles 70 to 109°]", "Nb6": "1 N at 1.77 Å and 5 O (3 at 1.86 to 2.04 and 2 at 2.30 to 2.57 Å) [NbNO₅ octahedron, uneven bonds, angles 73 to 106°]", "O1 and O13": "3 Nb (2 at 1.98 to 2.00 and 1 at 2.28 to 2.30 Å, the nearest two 147 to 150° apart)", "O2": "3 Nb (2 at 2.03 and 1 at 2.22 Å)", "O3": "4 Nb (2 at 2.04, 1 at 2.31 and 1 at 2.42 Å, the nearest two 139° apart)", "O4 and O11": "2 Nb at 1.86 to 2.00 Å (156 to 177° apart)", "O5": "2 Nb at 1.81 and 2.05 Å (168° apart)", "O6": "2 Nb at 1.98 and 2.07 Å (117° apart) and 2 Ba at 2.86 Å", "O7, O8 and O9": "1 Nb at 1.78 to 1.80 Å and 2 Ba at 2.69 to 2.84 Å", "O10": "2 Nb at 1.93 and 2.19 Å (119° apart) and 2 Ba at 2.72 Å", "O12": "4 Nb (2 at 1.98, 1 at 2.41 and 1 at 2.57 Å, the nearest two 150° apart)", "O14": "3 Nb (2 at 1.96 and 1 at 2.57 Å, the nearest two 155° apart)", "N1": "1 Nb at 1.78 Å and 4 Ba (2 at 2.73 and 2 at 3.30 Å)", "N2": "2 Nb at 1.77 and 2.00 Å (177° apart)"}, "shortest_distances_of_other_pairs_Å": {"Nb–Nb": 3.39, "Ba–Nb": 3.76, "Ba–Ba": 3.83}, "lowest_mixture_of_other_formulas": [{"formula": "BaNb2O6", "space_group": "P2_1/c", "share_of_atoms": 0.75, "formation_energy_eV_per_atom": -3.121, "structure_is_from": "the Materials Project"}, {"formula": "NbON", "space_group": "P2_1/c", "share_of_atoms": 0.25, "formation_energy_eV_per_atom": -1.989, "structure_is_from": "the Materials Project"}], "energy_above_that_mixture_meV_per_atom": 102}, "structure": {"cell": {"a": 20.93, "b": 3.834, "c": 8.969, "beta": 89.1}, "sites": [["Ba", "2a", 0, 0, 0], ["Ba", "2a", 0.0264, 0, 0.5388], ["Nb", "2a", 0.2463, 0, 1.0236], ["Nb", "2a", 0.3779, 0, 0.3207], ["Nb", "2a", 0.3712, 0, 0.7051], ["Nb", "2a", 0.6373, 0, 0.8298], ["Nb", "2a", 0.6406, 0, 0.2257], ["Nb", "2a", 0.7634, 0, 0.5245], ["O", "2a", 0.1626, 0, 0.1896], ["O", "2a", 0.1595, 0, 0.8846], ["O", "2a", 0.2971, 0, 0.5164], ["O", "2a", 0.308, 0, 0.1709], ["O", "2a", 0.2976, 0, 0.8586], ["O", "2a", 0.4253, 0, 0.5221], ["O", "2a", 0.4321, 0, 0.8414], ["O", "2a", 0.4461, 0, 0.1984], ["O", "2a", 0.5782, 0, 0.3655], ["O", "2a", 0.5891, 0, 0.0487], ["O", "2a", 0.7181, 0, 0.3483], ["O", "2a", 0.7224, 0, 0.0327], ["O", "2a", 0.8504, 0, 0.677], ["O", "2a", 0.8628, 0, 0.3528], ["N", "2a", 0.5628, 0, 0.7371], ["N", "2a", 0.7026, 0, 0.6639]], "relaxed_in": "r²SCAN", "before_relaxation": {"source": "a calculated one from the Materials Project", "space_group": "Cm", "cell": {"a": 21.235, "b": 3.889, "c": 9.129, "beta": 90.5}, "sites": [["Ba", "2a", 0, 0, 0], ["Ba", "2a", 0.0297, 0, 0.5068], ["Nb", "2a", 0.2499, 0, 0.994], ["Nb", "2a", 0.3772, 0, 0.3042], ["Nb", "2a", 0.3783, 0, 0.6874], ["Nb", "2a", 0.641, 0, 0.8017], ["Nb", "2a", 0.6436, 0, 0.194], ["Nb", "2a", 0.7676, 0, 0.506], ["O", "2a", 0.1642, 0, 0.1576], ["O", "2a", 0.165, 0, 0.855], ["O", "2a", 0.3011, 0, 0.4977], ["O", "2a", 0.3071, 0, 0.1542], ["O", "2a", 0.3074, 0, 0.8427], ["O", "2a", 0.4283, 0, 0.5014], ["O", "2a", 0.4429, 0, 0.8192], ["O", "2a", 0.4452, 0, 0.1829], ["O", "2a", 0.5761, 0, 0.3177], ["O", "2a", 0.5913, 0, 0.0093], ["O", "2a", 0.7145, 0, 0.3372], ["O", "2a", 0.7268, 0, 0.0081], ["O", "2a", 0.8582, 0, 0.6579], ["O", "2a", 0.8618, 0, 0.3328], ["N", "2a", 0.5718, 0, 0.6858], ["N", "2a", 0.7128, 0, 0.6537]]}}, "notes_on_the_results": {"notes": ["DFT reaches this structure both by itself and after a learned potential has taken the relaxation's first steps. No distortion of lower symmetry was looked for, except any that an order of spins or orbitals brings, so the crystal may be unstable against one.", "The crystal's relaxation moved far from the starting structure.", "Through its 6 O and 2 N, Ba1 shares faces with 2 Ba, edges with 1 Ba and 2 Nb, and corners with 2 Ba and 6 Nb. Through its 4 O and 2 N, Ba2 shares faces with 2 Ba, an edge with 1 Ba, and corners with 2 Ba (Ba–N–Ba 140°) and 8 Nb. Through its 4 to 6 O and 0 to 2 N, each Nb shares edges with 0 to 2 Ba and 3 to 4 Nb, and corners with 0 to 4 Ba and 3 to 4 Nb (Nb–O/N–Nb 139 to 177°).", "Another structure of this formula, one from the Materials Project in space group Cm too but with its atoms arranged differently, lies 17 meV per atom below the crystal. That structure has a formation energy of −2.753 eV per atom and 14.9 Å³ per atom, and is listed with 24 atoms in its primitive cell. On its own mesh of k-points, that structure's gap is 1.8 eV in r²SCAN.", "No moments survive from a start with parallel spins.", "The band gap is direct, at Γ. The valence bands are as high at a point near k = (0, 0.2, 0), to within 0.01 eV. Here k is in the reciprocal axes of the conventional cell."]}, "run_times": {"relaxation_and_ground_state": ["The learned potential PET-MAD, first guess at the structure, which DFT may not use (24 atoms): 19 s on 4 vCPUs (AMD EPYC).", "r²SCAN single point, 3 runs (24 atoms): from 11 s (36 k-points, spin-polarised) to 18 s (120 k-points) on 16 vCPUs, summing to 42 s.", "r²SCAN relaxation, 2 runs (24 atoms, 8 steps): 19 s (25 k-points) and 22 s (36 k-points) on 16 vCPUs (AMD EPYC).", "r²SCAN single point with band energies, 2 runs (24 atoms, 36 k-points): 14 s (bands at 28 k-points) and 19 s (bands at 63 k-points) on 16 vCPUs (AMD EPYC).", "Together these used 32 vCPU-minutes."]}}